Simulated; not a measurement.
{"formula": "RhSeF", "space_group": "C2/m", "property": "effective masses", "method": {"name": "r²SCAN+rVV10 without spin–orbit coupling or phonons, as the bare bands' conductivity masses, averaged over each edge's carriers at 300 K", "program": "The DFT code and BoltzTraP2 26.3.1"}, "notes": ["The layers lie in the bc plane.", "A carrier's mass is the harmonic mean over directions.", "The distance to the next band is the least at one k-point, among the states within 0.1 eV of the edge.", "Coordinates of k are in the reciprocal axes of the conventional cell."], "caution": "Some of these results are doubtful; see the notes after them.", "structure": {"cell": {"a": 11.767, "b": 3.403, "c": 6.071, "beta": 124.5}, "sites": [["Rh", "4i", 0.2513, 0, 0.2438], ["Se", "4i", 0.1229, 0, 0.4379], ["F", "4i", 0.3564, 0, 0.0433]], "relaxed_in": "r²SCAN+rVV10", "starting_structure": "a calculated one, made by putting other elements into a structure from the Materials Project or the Crystallography Open Database and relaxing it with the learned potential PET-OMat"}, "values": {"electron_mass_mₑ": 0.6, "electron_masses_by_direction_mₑ": {"along c": 0.44, "normal to the bc plane": 0.64, "along b": 0.88}, "electron_mass_within_layers_mₑ": 0.58, "electron_density_of_states_mass_mₑ": 1.1, "effective_density_of_conduction_states_at_300_K_per_cm3": 2.8e+19, "conduction_bottom_at": "near k = (0.58, 0, −0.38)", "distance_to_the_next_conduction_band_eV": 0.83, "hole_mass_mₑ": 3.3, "hole_masses_by_direction_mₑ": {"along b": 2.3, "along a": 3.4, "normal to the ab plane": 6.1}, "hole_mass_within_layers_mₑ": 3.1, "hole_density_of_states_mass_mₑ": 4.6, "effective_density_of_valence_states_at_300_K_per_cm3": 2.5e+20, "valence_top_at": "near k = (0.92, 0, −0.54)", "distance_to_the_next_valence_band_eV": 0.44}, "ground_state": {"method": "r²SCAN+rVV10", "program": "dft", "energy_above_hull_meV_per_atom": 27, "magnetic_order": "none"}, "notes_on_the_results": {"notes": ["HSE06 puts the conduction bottom near k = (1, 0.37, 0), so the electrons' masses may differ from these.", "HSE06 puts the valence top at zone-boundary point k = (1, 0, −0.5), so the holes' masses may differ from these.", "The gap of these bands, 0.95 eV, is well under HSE06's with spin–orbit coupling, 1.96, but HSE06 can overstate the gaps of such compounds, so either may be the nearer.", "The remaining notes are on the crystal's structure and ground state.", "The crystal lies 27 meV per atom above another structure of this formula, one from OQMD in space group P3m1.", "In our tests on compounds of Rh, Ir, Pd, Pt or Au with oxygen or a halogen, so narrow a gap in r²SCAN+rVV10 was typically 45 to 65% narrower than HSE06's, which may itself be too wide."], "on_the_method": {"known_error": "We have no test on bands as narrow as its holes', whose masses depend strongly on the functional, and whose real carriers often hop as small polarons."}}, "run_times": {"this_property": ["r²SCAN+rVV10 single point with band energies, 2 runs (6 atoms, 225 k-points): 7 s (bands at 2 k-points) and 13 s (bands at 153 k-points) on 4 vCPUs (AMD EPYC).", "r²SCAN+rVV10 single point with band energies, 4 runs (6 atoms, 225 k-points): from 10 s (bands at 280 k-points) to 14 s (bands at 320 k-points) on 16 vCPUs (AMD EPYC), summing to 45 s.", "BoltzTraP2, band interpolation and Boltzmann transport (6 atoms, 4 bands, 652 irreducible k-points): 13 s on 4 vCPUs (Intel Xeon).", "Together these used 14 vCPU-minutes."]}}